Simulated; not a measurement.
{"formula": "BaZn3As3", "space_group": "Pm-3n", "property": "orbital make-up of the electronic states", "method": {"name": "r²SCAN, with Löwdin's projections of the states", "program": "our DFT code", "known_error": "In our tests on 61 crystals, our DFT code and VASP agreed within 0.05 eV on a centre and 1 point on a share nine times in ten, but another choice of orbitals often changes a share by 10 to 60% of itself, and typically moves a centre by 0.1 eV, or by 0.3 for an early metal's d and 0.7 for a metal's p."}, "notes": ["Our DFT code projects the states on free atoms' orbitals, made orthogonal by Löwdin's method, and our own script averages over energy, so counts and shares are approximate.", "A shell's centre is the mean energy of the middle 80% of its filled states, over all its element's atoms, and its marks are the means around their 10% and 90% points. Its count includes its share of the bonds, so a formally empty shell has one too.", "In our tests against measurement (in arXiv:1505.05245 and arXiv:2007.11150), r²SCAN put the d states of Zn and Cd 1.6 to 3.2 eV too high.", "Energies are from the Fermi level, and states are counted down to −17 eV. A shell may have gaps between its marks, so its centre is a mean and needn't be a level. Weight in a distant band can pull a mark far out, and the centre too.", "Densities of states are of both spins, and are converged to about 5%, except beside narrow peaks and in dips. Those at the Fermi level are averaged over about 0.1 eV, so beside a steep edge they take in its tail.", "The rest of the states lies in shells that aren't named, such as most elements' outer s, or in no orbital, as between the atoms. Most metals' empty p shells aren't projected on, so their neighbours' counts and shares take in part of that weight.", "The empty d shell of Ba is projected on for the shares, and not for the counts.", "The d shell of Ba is wide enough to take in part of the neighbours' states, so its weight at the Fermi level can be too high.", "These states are calculated without spin–orbit coupling, which would split Ba 5p."], "structure": {"cell": {"a": 6.935}, "sites": [["Ba", "2a", 0, 0, 0], ["Zn", "6c", 0.25, 0, 0.5], ["As", "6d", 0.25, 0.5, 0]], "relaxed_in": "r²SCAN", "starting_structure": "a calculated one from the Alexandria database"}, "values": {"filled_shells": {"Ba 5p": {"electrons_per_atom": 6.0, "centre_eV": -14.61, "lower_mark_eV": -14.7, "upper_mark_eV": -14.6}, "Zn 3d": {"electrons_per_atom": 10.0, "centre_eV": -7.41, "lower_mark_eV": -7.7, "upper_mark_eV": -7.1}, "As 4s": {"electrons_per_atom": 1.8, "centre_eV": -10.95, "lower_mark_eV": -12.0, "upper_mark_eV": -5.6}, "As 4p": {"electrons_per_atom": 4.6, "centre_eV": -2.75, "lower_mark_eV": -6.1, "upper_mark_eV": -0.9}}, "states_at_the_fermi_level_per_eV_per_atom": 0.14, "mean_states_per_eV_per_atom_in_ranges_from_the_fermi_level": {"−1.5 to 0 eV": 0.42, "−0.3 to 0 eV": 0.15, "0 to 0.3 eV": 0.15, "0 to 1.5 eV": 0.12}, "shares_at_the_fermi_level_percent": {"As 4p": 83, "Zn 3d": 4, "As 4s": 2, "Ba 5d": 1, "the rest": 9}, "states_at_the_fermi_level_per_eV_per_atom_of_its_element": {"Ba 5d": 0.012, "Zn 3d": 0.013, "As 4s": 0.008, "As 4p": 0.27}}, "ground_state": {"method": "r²SCAN", "program": "our DFT code", "energy_above_hull_meV_per_atom": 58, "magnetic_order": "none"}, "notes_on_the_results": {"notes": ["Within 1.5 eV of the Fermi level the density of states, per eV and atom and averaged over about 0.1 eV, is highest (0.76) at −1.35 eV. It stays above half of that from −1.63 to −0.63 eV, which reaches beyond those 1.5 eV. Unaveraged, it is under 0.002, as in a gap or a very light band, from about +0.87 to +1.17 eV."]}, "run_times": {"this_property": ["Our DFT code, r²SCAN single point with density of states, 2 runs (14 atoms, 5×5×5 k-mesh, 10×10×10 k-mesh for the density of states): 11 to 26 s each on 16 vCPUs.", "Of these, the runs added for the analysis of the shells (methods run: r²SCAN) used 6.9 vCPU-minutes.", "Of these, the runs added for the analysis of the Fermi level (methods run: r²SCAN) used 2.9 vCPU-minutes.", "A calculation may also rest on runs that weren't added for it."]}}